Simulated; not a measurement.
{"formula": "BaAg2GaF8", "space_group": "P-1", "property": "altermagnetism and spin splitting", "method": {"name": "r²SCAN", "program": "dft", "known_error": "Its classing of a given order agreed with a second analysis for all 137 antiferromagnets in our tests, so it is as sure as the calculated order and structure."}, "notes": ["These values belong to the calculated collinear order, which may well not be the real one, and another order would have others.", "In the calculated order, spins are opposed in all of the Ag–Ag pairs at 3.60 Å and in none at 3.76 Å. The real crystal's pattern can be another.", "The remaining notes are on the crystal's structure and ground state.", "r²SCAN can choose the wrong magnetic order, or give one to a crystal that really has none."], "caution": "The crystal's structure or ground state is in some doubt; see the notes after the results.", "structure": {"cell": {"a": 4.735, "b": 5.32, "c": 7.274, "alpha": 99.31, "beta": 94.76, "gamma": 90.19}, "sites": [["Ag", "2i", 0.4461, 0.4751, 0.7384], ["Ba", "1a", 0, 0, 0], ["Ga", "1b", 0, 0, 0.5], ["F", "2i", 0.1003, 0.7563, 0.292], ["F", "2i", 0.1949, 0.8284, 0.6783], ["F", "2i", 0.3125, 0.2162, 0.4824], ["F", "2i", 0.4765, 0.2619, -0.0019]], "relaxed_in": "r²SCAN", "starting_structure": "a calculated one from the Alexandria database"}, "values": {"is_altermagnet": false, "largest_spin_moment_within_a_sphere_μB": 0.31}, "ground_state": {"method": "r²SCAN", "program": "dft", "energy_above_hull_meV_per_atom": 77, "magnetic_order": "antiferromagnetic", "kind_of_order_is_decided_in_this_method": false}, "notes_on_the_results": {"notes": ["It isn't an altermagnet, since a translation takes one spin's atoms to the other's, which makes the two spins' bands the same at every k-point. None of the orders that were searched is one.", "The remaining notes are on the crystal's structure and ground state.", "Started from a learned potential's guess instead, DFT relaxes the crystal into another form, with space group P-1 and 13.76 Å³ per atom, which is 10 meV per atom lower, and which the energy above the hull doesn't count.", "The magnetic order is undecided, since the lowest states are too close to rank with confidence.", "The gap depends on the order: in r²SCAN and on the same k-points, another state, with a net moment of 1.0 μB per formula unit, has a gap that is 0.13 eV narrower.", "Without a U, the gap in r²SCAN of a compound with moments on an open d shell can be several times too narrow."]}}